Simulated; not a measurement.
{"formula": "Cu2CmO4", "space_group": "I4_1/a", "property": "Bader charges", "method": {"name": "r²SCAN+U (U = 3 eV on Cu), with Bader's analysis of the density", "program": "our DFT code", "known_error": "In our tests on over 100 crystals, our DFT code's and VASP's mean charges of an element differed by 0.01 e in the median, and by about 0.3 e at most, in perchlorates, where our DFT code's match a calculation with all the electrons."}, "notes": ["Sites are numbered by element in the order of the structure's list, and are given only where an element's atoms differ by 0.05 e or more.", "A range is over the atoms of one site, which the magnetic order or its distortion makes unlike.", "A Bader charge is not an oxidation state: in a salt it's usually smaller, and in an alloy it also counts how the atoms share the space.", "Our own script averages the atoms' charges, and gives any maximum of the density on a bond between two like atoms of a non-metal or metalloid to those atoms.", "The values leave out spin–orbit coupling.", "The remaining notes are on the crystal's structure and ground state.", "Nearly all the compounds of Cm from which the hull is built are copies of like elements' compounds, so a missing competing phase is likelier than usual.", "The ground state's two gaps alone don't show whether spin–orbit coupling has inverted the bands.", "In our tests on ten oxides and oxychlorides of divalent Cu, the gap in r²SCAN with a U missed measured ones by 0.4 eV on average, and was from 1.0 too narrow to 0.4 too wide.", "With spin–orbit coupling a gap in r²SCAN+U is usually too narrow, unless the bands are inverted, so it needn't be nearer the real one than the gap without.", "r²SCAN+U can choose the wrong magnetic order, or give one to a crystal that really has none."], "caution": "The crystal's structure or ground state is in some doubt; see the notes after the results.", "structure": {"origin_choice": 2, "cell": {"a": 5.76, "c": 9.676}, "sites": [["Cu", "8c", 0, 0, 0], ["Cm", "4b", 0, 0.25, 0.625], ["O", "16f", 0.1436, 0.0341, 0.8237]], "relaxed_in": "r²SCAN+U (U = 3 eV on Cu)", "starting_structure": "a guess, made by putting other elements into another crystal's structure, with its cell estimated from like compounds, by learned potentials and a fit to DFT's volumes"}, "values": {"mean_charges_e": {"Cu": 1.17, "Cm": 2.17, "O": -1.13}, "charges_of_unlike_sites_e": {"Cu": {"from": 1.15, "to": 1.2}}, "mean_basin_volumes_Å3": {"Cu": 9.5, "Cm": 15.9, "O": 11.3}}, "ground_state": {"method": "r²SCAN+U", "program": "our DFT code", "energy_above_hull_meV_per_atom": 0, "magnetic_order": "antiferromagnetic", "kind_of_order_is_decided_in_this_method": false}, "notes_on_the_results": {"notes": ["The remaining notes are on the crystal's structure and ground state.", "The magnetic order is undecided, since the runs disagree on how the lowest states rank.", "In its magnetic order, a distortion strains the crystal by up to 2.1% and shifts atoms by up to 0.06 Å, which is averaged out in the structure that is given."]}, "run_times": {"this_property": ["Our DFT code, r²SCAN+U single point with Bader charges (14 atoms, 256 k-points, spin-polarised): 3.5 min on 16 vCPUs (Intel Xeon)."]}}